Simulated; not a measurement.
{"formula": "BaAu2GeSe2S2", "space_group": "C2", "property": "refractive index and optical absorption", "method": {"name": "r²SCAN+rVV10 by independent particles, moved to HSE06's gap, without excitons, local fields, phonons or spin–orbit coupling", "program": "dft", "known_error": "In our tests on 54 crystals with direct gaps over 1.2 eV, it missed the refractive index measured below the gap by 3% on average, while Abbe numbers were about a quarter too high, and absorption near the edge was often only half the measured."}, "notes": ["If p, d or f levels of Au form a band edge, spin–orbit coupling mixes them, which can brighten a weak or forbidden transition, though not one that parity forbids, and can shrink the spread between polarisations.", "The onsets share the error of HSE06's gap. In our tests on 150 semiconductors to which it gave 1 to 4 eV, HSE06 missed the measured gap by 0.3 eV on average, and was up to about 1 eV too narrow in ionic ones.", "Coordinates of k are in the reciprocal axes of the conventional cell."], "caution": "Some of these results are doubtful; see the notes after them.", "values": {"refractive_index_at_long_wavelengths": 2.64, "electronic_permittivity": 6.97, "refractive_index_at_589_nm": 2.91, "refractive_index_at_589_nm_by_polarisation": {"along b": 2.77, "nearly perpendicular to the ab plane": 2.93, "at 10° from a": 3.03}, "birefringence_at_long_wavelengths": 0.19, "birefringence_at_589_nm": 0.263, "abbe_number": null, "onset_of_direct_absorption_at_1_per_μm_eV": 2.43, "onset_above_band_gap_eV": 1.02, "onset_of_direct_absorption_at_10_per_μm_eV": 2.89, "direct_absorption_at_589_nm_per_μm": 0.46, "efficiency_of_an_ideal_solar_cell_0.5_μm_thick_by_direct_absorption_percent": 13.5}, "structure": {"cell": {"a": 10.112, "b": 8.171, "c": 6.518, "beta": 129.05}, "sites": [["Ba", "2a", 0, 0, 0], ["Au", "2b", 0, 0.325, 0.5], ["Au", "2b", 0, 0.6818, 0.5], ["Ge", "2a", 0, 0.4899, 0], ["Se", "4c", 0.1812, 0.6623, 0.3743], ["S", "4c", 0.164, 0.3319, 0.96]], "relaxed_in": "r²SCAN+rVV10", "starting_structure": "a calculated one from the Open Quantum Materials Database"}, "ground_state": {"method": "r²SCAN+rVV10", "program": "dft", "energy_above_hull_meV_per_atom": 30, "magnetic_order": "none"}, "notes_on_the_results": {"notes": ["Every transition is moved up by 0.48 eV, which makes the least direct gap 1.45 eV, as in HSE06. The band gap in HSE06 is 1.41 eV, and without phonons nothing is absorbed between the two.", "The transition across r²SCAN+rVV10's least direct gap, at the zone-boundary point k = (0, 1, 0), is weak: its Kane energy 2|p|²/m is 0.10 eV, as a mean over polarisations. The first transition at that point whose mean Kane energy is 1 eV or more lies 1.51 eV higher.", "Direct absorption that is under 1 per μm, but can still matter in a thick piece, begins at the least direct gap of 1.45 eV.", "Some polarisation reaches 1 per μm at 2.37 eV, and at 2.50 eV all of them do, a spread of 0.14 eV. The first polarisation lies along b and the last nearly perpendicular to the ab plane, 90° apart.", "Up to 8 eV, the mean ε₂, smoothed by 0.1 eV, has peaks of 7.9 at 3.9 eV and 8.4 at 6.7 eV.", "Light of 589 nm lies above the direct gap, so the index there is the real part of a complex one, which we haven't tested and which can change fast with the wavelength. The mean index rises by 0.4078 from 656 to 486 nm, for an Abbe number of 4.7, which doesn't count, since the crystal absorbs at or near those wavelengths.", "Sunlight (AM1.5G) offers 32.5 mA/cm² above the band gap of 1.41 eV, of which a film 500 nm thick on a mirror, with no reflection at its front, absorbs 13.4. With only the radiative loss of a perfect absorber with that gap, a film's efficiency would be 13.5%.", "The remaining notes are on the crystal's structure and ground state.", "At its size, the gap in r²SCAN+rVV10 is typically 20 to 40% too narrow, by our tests, and can be under half the real one."]}, "run_times": {"this_property": ["HSE06 single point with band energies (8 atoms, 4×4×4 k-mesh, bands at 1 k-point): 21 s on 16 vCPUs (AMD EPYC).", "r²SCAN+rVV10 single point with independent-particle optics (8 atoms, 180 k-points, 97 bands, k·p interpolation between the k-points): 84 s on 4 vCPUs (AMD EPYC).", "r²SCAN+rVV10 single point with independent-particle optics (8 atoms, 180 k-points, 1 k-point for the optics, 18 empty bands): 52 s on 4 vCPUs (AMD EPYC).", "Together these used 15 vCPU-minutes."]}}